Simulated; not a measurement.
{"formula": "Ti4NbNi4P4", "space_group": "I4/m", "property": "orbital make-up of the electronic states", "method": {"name": "r²SCAN, with Löwdin's projections of the states", "program": "our DFT code", "known_error": "In our tests on 61 crystals, our DFT code and VASP agreed within 0.05 eV on a centre and 1 point on a share nine times in ten, but another choice of orbitals often changes a share by 10 to 60% of itself, and typically moves a centre by 0.1 eV, or by 0.3 for an early metal's d and 0.7 for a metal's p."}, "notes": ["Our DFT code projects the states on free atoms' orbitals, made orthogonal by Löwdin's method, and our own script averages over energy, so counts and shares are approximate.", "A shell's centre is the mean energy of the middle 80% of its filled states, over all its element's atoms, and its marks are the means around their 10% and 90% points. Its count includes its share of the bonds, so a formally empty shell has one too.", "Energies are from the Fermi level, and states are counted down to −12 eV, or −17 for Ti 3d, Nb 4d and P 3p. A shell may have gaps between its marks, so its centre is a mean and needn't be a level. Weight in a distant band can pull a mark far out, and the centre too.", "Densities of states are of both spins, and are converged to about 5%, except beside narrow peaks and in dips. Those at the Fermi level are averaged over about 0.1 eV, so beside a steep edge they take in its tail.", "The rest of the states lies in shells that aren't named, such as most elements' outer s, or in no orbital, as between the atoms. Most metals' empty p shells aren't projected on, so their neighbours' counts and shares take in part of that weight."], "structure": {"cell": {"a": 9.791, "c": 3.491}, "sites": [["Ti", "8h", 0.3003, 0.3723, 0], ["Nb", "2a", 0, 0, 0], ["Ni", "8h", 0.1088, 0.5837, 0], ["P", "8h", 0.0598, 0.2558, 0]], "relaxed_in": "r²SCAN", "starting_structure": "a calculated one, made by putting other elements into a structure from the Materials Project or the Crystallography Open Database and relaxing it with the learned potential PET-OMat"}, "values": {"filled_shells": {"Ti 3d": {"electrons_per_atom": 3.0, "centre_eV": -2.24, "lower_mark_eV": -6.3, "upper_mark_eV": -0.3}, "Nb 4d": {"electrons_per_atom": 4.5, "centre_eV": -2.3, "lower_mark_eV": -6.6, "upper_mark_eV": -0.7}, "Ni 3d": {"electrons_per_atom": 8.9, "centre_eV": -2.39, "lower_mark_eV": -4.6, "upper_mark_eV": -0.9}, "P 3p": {"electrons_per_atom": 3.8, "centre_eV": -5.03, "lower_mark_eV": -6.8, "upper_mark_eV": -2.0}}, "states_at_the_fermi_level_per_eV_per_atom": 0.74, "mean_states_per_eV_per_atom_in_ranges_from_the_fermi_level": {"−1.5 to 0 eV": 0.83, "−0.3 to 0 eV": 0.66, "0 to 0.3 eV": 0.59, "0 to 1.5 eV": 0.52}, "shares_at_the_fermi_level_percent": {"Ti 3d": 48, "Ni 3d": 33, "P 3p": 7, "Nb 4d": 5, "the rest": 7}, "states_at_the_fermi_level_per_eV_per_atom_of_its_element": {"Ti 3d": 1.16, "Nb 4d": 0.51, "Ni 3d": 0.8, "P 3p": 0.17}}, "ground_state": {"method": "r²SCAN", "program": "our DFT code", "energy_above_hull_meV_per_atom": 0, "magnetic_order": "none"}, "notes_on_the_results": {"notes": ["Within 1.5 eV of the Fermi level the density of states, per eV and atom and averaged over about 0.1 eV, is highest (1.11) at −1.05 eV. Within 1.5 eV of the Fermi level it is lowest (0.43) at +0.60 eV."]}, "run_times": {"this_property": ["Our DFT code, r²SCAN single point with density of states (13 atoms, 11×11×11 k-mesh, 20×20×20 k-mesh for the density of states): 90 s on 16 vCPUs (AMD EPYC)."]}}